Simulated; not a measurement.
{"formula": "TlIn2NpO8", "space_group": "Cmmm", "property": "refractive index and optical absorption", "method": {"name": "r²SCAN by independent particles, moved to HSE06's gap, without excitons, local fields, phonons or spin–orbit coupling", "program": "dft", "known_error": "In our tests on 54 crystals with direct gaps over 1.2 eV, it missed the refractive index measured below the gap by 3% on average, while Abbe numbers were about a quarter too high, and absorption near the edge was often only half the measured."}, "notes": ["The onsets share the error of HSE06's gap. In our three tests on gaps that end in an empty f level, HSE06 without spin–orbit coupling lay 0 to 1.1 eV above the measured optical gap.", "Coordinates of k are in the reciprocal axes of the conventional cell.", "The remaining notes are on the crystal's structure and ground state.", "The ground state's two gaps alone don't show whether spin–orbit coupling has inverted the bands.", "Where empty 5f levels set the gap, that in r²SCAN can be far narrower than a hybrid functional's, and we haven't tested it against measurement.", "With spin–orbit coupling a gap in r²SCAN is usually too narrow, unless the bands are inverted, so it needn't be nearer the real one than the gap without."], "caution": "Some of these results are doubtful; see the notes after them.", "structure": {"cell": {"a": 6.789, "b": 7.071, "c": 6.829}, "sites": [["Tl", "2a", 0, 0, 0], ["In", "4l", 0, 0.5, 0.2473], ["Np", "2d", 0, 0, 0.5], ["O", "4g", 0.3058, 0, 0], ["O", "4h", 0.3003, 0, 0.5], ["O", "8n", 0, 0.1936, 0.2857]], "relaxed_in": "r²SCAN", "starting_structure": "a calculated one from the Alexandria database"}, "values": {"refractive_index_at_long_wavelengths": 2.22, "electronic_permittivity": 4.91, "refractive_index_at_589_nm": 2.32, "refractive_index_at_589_nm_by_polarisation": {"along a": 2.41, "along b": 2.2, "along c": 2.35}, "birefringence_at_long_wavelengths": 0.179, "birefringence_at_589_nm": 0.212, "abbe_number": null, "onset_of_direct_absorption_at_1_per_μm_eV": 2.9, "onset_above_band_gap_eV": 0.28, "onset_of_direct_absorption_at_10_per_μm_eV": 3.78, "direct_absorption_at_589_nm_per_μm": 0, "efficiency_of_an_ideal_solar_cell_0.5_μm_thick_by_direct_absorption_percent": 5.0}, "ground_state": {"method": "r²SCAN", "program": "dft", "energy_above_hull_meV_per_atom": 64, "magnetic_order": "none"}, "notes_on_the_results": {"notes": ["Every transition is moved up by 1.64 eV, which makes the least direct gap 2.69 eV, as in HSE06. The band gap in HSE06 is 2.62 eV, and without phonons nothing is absorbed between the two.", "The transition across r²SCAN's least direct gap, at the zone-boundary point k = (0, 0, 0.5), is forbidden or nearly so: its Kane energy 2|p|²/m is under 0.01 eV. The first transition at that point whose mean Kane energy is 1 eV or more lies 2.84 eV higher.", "Some polarisation reaches 1 per μm at 2.85 eV, and at 3.26 eV all of them do, a spread of 0.42 eV. By axis, it is first reached at 3.10 eV along a, 2.85 eV along b and 3.26 eV along c.", "Up to 10 eV, the mean ε₂, smoothed by 0.1 eV, has peaks of 5.3 at 4.2 eV and 6.5 at 7.0 eV.", "The mean index rises by 0.0950 from 656 to 486 nm, for an Abbe number of 13.9, which doesn't count, since the crystal absorbs at or near those wavelengths.", "Sunlight (AM1.5G) offers 4.8 mA/cm² above the band gap of 2.62 eV, of which a film 500 nm thick on a mirror, with no reflection at its front, absorbs 2.4 by direct transitions. With only the radiative loss of a perfect absorber with that gap, a film's efficiency would be 5.0%. That is as uncertain as the absorption near the edge.", "The shift exceeds the gap that it corrects, so the strength of the absorption near the edge is uncertain. With an empty 5f shell, the real absorption can begin far under HSE06's gap. UO₃'s begins about 1 eV under it (Wei et al., Chem. Sci. 16, 6744, 2025), and uranyl salts absorb from 2.5 eV (Skrodzki et al., Sci. Rep. 8, 11629, 2018), though our HSE06 gives UO₂F₂ a gap of 5.0 eV. If p, d or f levels of Tl and Np form a band edge, spin–orbit coupling mixes them, which can brighten a weak or forbidden transition, though not one that parity forbids, and can shrink the spread between polarisations. r²SCAN misplaces the f levels of Np, so the transitions from or to them are unreliable.", "Spin–orbit coupling, which is left out, narrows the least direct gap by 0.55 eV, and may move the onsets by as much. A solar cell's efficiency could be far from this one."]}, "run_times": {"this_property": ["HSE06 single point with band energies (12 atoms, 108 k-points, bands at 4 k-points): 56 s on 16 vCPUs (AMD EPYC).", "r²SCAN single point with independent-particle optics, 2 runs (12 atoms, 192 k-points): 13 s (1 k-point for the optics, 28 empty bands) and 5.3 min (48 empty bands, k·p interpolation between the k-points) on 4 vCPUs (AMD EPYC).", "Together these used 37 vCPU-minutes."]}}